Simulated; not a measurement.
{"material": "amorphous La₄₃Al₂₂Hf₁₈Zr₁₇ oxynitride with 46% N", "nominal_atomic_percent": {"Al": 9.31, "Hf": 7.62, "La": 18.21, "N": 26.52, "O": 31.14, "Zr": 7.2}, "how_its_cells_were_made": "The learned potential PET-MAD-S 1.6 cooled 6 melts of about 99 atoms (starting temperature 3800 to 4400 K) at 83 to 98 K/ps, with its pressure corrected to DFT's, to 45% of their starting temperature, and then to 300 K in a few ps. VASP, in r²SCAN+rVV10 without spin, then relaxed each glass's atoms and volume at 0 K. Springs kept the hot anions from pairing. So fast a quench leaves more disorder than a real glass has, and the composition may really crystallise or unmix.", "cell": "Number 6 of 6. One cell's values scatter about the glass's.", "atoms_in_the_cell": {"Al": 10, "Hf": 7, "La": 18, "N": 26, "O": 31, "Zr": 7}, "structure": {"method": "A learned potential's quench, last relaxed in r²SCAN+rVV10 by our DFT code.", "cubic_cell_side_angstrom": 11.405, "positions_angstrom": {"Al": [[1.69, 1.8, 0.24], [1.24, 10.41, 10.59], [4.47, 2.65, 10.82], [8.5, 4.97, 2.4], [6.3, 9.27, 10.06], [10.7, 2.01, 3.06], [2.14, 2.4, 8.86], [3.62, 11.28, 10.28], [6.87, 10.61, 5.25], [8.66, 11.19, 2.62]], "Hf": [[4.79, 8.08, 6.66], [2.04, 10.75, 7.5], [10.49, 2.94, 0.1], [4.31, 1.97, 2.39], [0.22, 4.65, 7.33], [3.74, 10.51, 4.74], [7.52, 2.18, 1.92]], "La": [[8.46, 2.59, 5.51], [5.12, 1.94, 7.13], [7.52, 7.94, 4.07], [8.21, 6.48, 11.28], [10.59, 5.66, 4.57], [5.52, 5.22, 8.59], [5.63, 10.0, 1.71], [0.19, 7.21, 1.14], [7.92, 8.16, 7.84], [0.06, 7.82, 8.9], [7.02, 0.91, 10.28], [8.69, 3.99, 8.62], [1.81, 4.2, 2.49], [5.67, 4.97, 4.4], [10.15, 10.61, 5.32], [3.59, 7.9, 10.1], [9.65, 10.22, 11.31], [1.26, 10.84, 2.3]], "N": [[4.03, 5.38, 2.68], [7.49, 10.15, 3.53], [4.16, 0.03, 2.93], [11.15, 10.71, 9.56], [8.94, 1.48, 3.34], [3.18, 0.6, 6.07], [3.71, 1.54, 9.4], [2.26, 4.2, 8.41], [0.15, 1.77, 1.42], [3.13, 2.91, 0.73], [8.7, 3.64, 1.12], [5.74, 8.41, 8.5], [9.33, 1.93, 9.99], [1.46, 6.9, 10.41], [5.39, 9.56, 5.35], [2.29, 9.19, 3.89], [5.23, 10.56, 10.72], [2.54, 9.98, 9.34], [10.87, 5.15, 9.23], [7.81, 0.28, 1.02], [1.43, 3.99, 5.69], [0.77, 2.45, 10.14], [9.82, 4.29, 6.6], [0.41, 9.78, 6.77], [2.31, 0.09, 0.22], [0.8, 6.54, 6.72]], "O": [[10.92, 3.71, 3.44], [9.55, 6.4, 2.2], [8.15, 9.59, 6.08], [8.18, 4.83, 4.12], [3.0, 9.21, 6.55], [4.84, 5.84, 10.76], [7.88, 9.95, 9.63], [5.82, 3.17, 9.71], [9.89, 7.88, 10.77], [3.67, 6.78, 5.23], [6.01, 2.75, 3.26], [1.34, 6.5, 3.18], [10.23, 10.42, 2.41], [3.74, 6.64, 7.91], [9.8, 1.03, 6.92], [6.55, 8.13, 0.07], [6.46, 6.93, 6.1], [5.66, 1.98, 0.69], [2.85, 2.47, 3.69], [6.94, 3.46, 7.11], [10.67, 8.19, 4.74], [6.96, 5.71, 1.88], [0.3, 1.04, 4.26], [4.46, 4.11, 6.27], [7.69, 6.07, 9.08], [6.74, 0.8, 5.94], [0.25, 4.67, 0.62], [3.6, 7.85, 1.22], [0.58, 9.41, 0.49], [5.48, 7.75, 2.99], [1.22, 1.43, 7.6]], "Zr": [[2.84, 5.31, 6.53], [1.74, 2.0, 5.36], [3.23, 7.39, 3.25], [1.13, 8.3, 5.56], [5.13, 6.34, 1.28], [10.75, 1.1, 8.73], [1.22, 4.87, 10.18]]}}, "density": {"method": "The volume that VASP's r²SCAN+rVV10 gave after the learned potential's quench.", "known_error": "It was 4% from the measured density (root mean square) in 45 oxide glasses and dense films.", "g_per_cm3": 6.18}, "thermal_conductivity": {"method": "Calculated by the harmonic theory of Allen and Feldman, in r²SCAN+rVV10 without spin, by our plane-wave PAW DFT code. That relaxed the cell's atoms again at its volume, to 0.003 eV/Å, and found its force constants by perturbation theory, at 500 eV and Γ. They were interpolated to 4×4×4 wavevectors, with the long-ranged forces of the Born charges. A mode's diffusivity sums its couplings to the others by the heat flux, and we gave that sum's delta function a Gaussian's standard deviation of 1 meV, which is four spacings of the lower half of the modes. The modes have Bose–Einstein statistics, and the structure is frozen at every temperature. Anharmonicity, the long free paths of sound waves, any electrons' heat and a film's interfaces are left out.", "known_error": "It usually reads low, and it failed its check on films. For about 55 bulk oxide glasses at room temperature, it gave a median 0.8 of the measured value, and 0.65 to 1.1 for eight in ten. About a quarter of those were measured as diffusivities, which we multiplied by our own heat capacities. For 19 oxide and nitride films the median was 0.8 too, but that range was 0.5 to 1.6, and it predicted the changes between one laboratory's films no better than assuming none. In–Zn and In–Ga–Zn oxides read 0.45 to 0.75, and no oxide of Hf or Zr could be checked. Other temperatures are nearly unchecked, and the cold values can be much lower still, as Si₃N₄'s was at 100 K.", "at_300_k_w_per_m_k": 0.708, "along_x_y_and_z_at_300_k_w_per_m_k": [0.74, 0.701, 0.684], "by_temperature_w_per_m_k": {"100 K": 0.368, "150 K": 0.497, "200 K": 0.592, "250 K": 0.66, "300 K": 0.708, "400 K": 0.768, "500 K": 0.802, "600 K": 0.821}}, "dielectric_response": {"method": "Perturbation theory in r²SCAN+rVV10 by our DFT code, on a shifted 2×2×2 mesh, with the ions' part from the harmonic modes at Γ. One soft mode can dominate that part in a cell.", "known_error": "These weren't themselves checked against measurements. In 356 oxide cells both constants were a median 2% above those of a method in VASP, whose static constant erred by about 25% against measured oxides. That one was 1.6 to 1.8 times too high for five of nine films with much La or Zr, and only 0.4 to 0.6 of the four highest measured constants, those of Nb₂O₅, SrTa₂O₆, LaLuO₃ and a bismuth borate.", "electronic_dielectric_constant": 5.2, "static_dielectric_constant": 21.5, "mean_born_charges_e": {"Al": 2.58, "Hf": 4.24, "La": 4.16, "N": -3.07, "O": -2.66, "Zr": 4.58}}, "run_times": ["r²SCAN+rVV10 relaxation, perturbation theory with a field and Allen–Feldman sums in our DFT code (99 atoms): 755 s on 16 vCPUs (AMD EPYC)."]}